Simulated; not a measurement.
{"formula": "Cs3MnBr7", "space_group": "P4/mbm", "property": "band gap", "method": {"name": "HSE06, without phonons or spin–orbit coupling", "program": "dft", "known_error": "In our tests on 44 magnetic insulators of 3d metals, HSE06 missed the measured gap, mostly an edge of absorption, by 0.7 eV on average, and was usually too wide."}, "notes": ["The least direct gap is taken within one spin.", "HSE06 can hold up moments and open a false gap in a compound that is really a metal, as many with one d electron or a mixed valence are.", "The remaining notes are on the crystal's structure and ground state.", "r²SCAN+U+rVV10 can choose the wrong magnetic order, or give one to a crystal that really has none."], "structure": {"cell": {"a": 10.298, "c": 7.451}, "sites": [["Cs", "2a", 0, 0, 0], ["Cs", "4h", 0.1763, 0.6763, 0.5], ["Mn", "2d", 0, 0.5, 0], ["Br", "2b", 0, 0, 0.5], ["Br", "4g", 0.1698, 0.6698, 0], ["Br", "8k", 0.3806, 0.8806, 0.2358]], "relaxed_in": "r²SCAN+U+rVV10 (U = 1.7 eV on Mn)", "starting_structure": "a calculated one from the Alexandria database"}, "values": {"band_gap_eV": 1.12, "gap_type": "indirect", "valence_top_at": "Γ", "conduction_bottom_at": "A", "least_direct_gap_eV": 1.21, "least_direct_gap_at": "A", "sizes_of_the_largest_moments_within_atomic_spheres_μB": {"Mn": 3.55}}, "ground_state": {"method": "r²SCAN+U+rVV10", "program": "dft", "energy_above_hull_meV_per_atom": 67, "band_gap_eV": 0.47, "magnetic_order": "ferromagnetic"}, "notes_on_the_results": {"notes": ["Both edges belong to the majority spin."]}, "run_times": {"this_property": ["HSE06 single point with band energies (22 atoms, 8 k-points, bands at 3 k-points, spin-polarised): 64 s on 32 vCPUs (Intel Xeon)."]}}